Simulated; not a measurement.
{"formula": "SrPdGa3", "space_group": "Cmcm", "property": "phonon spectrum", "method": {"name": "harmonic phonons by finite displacements in r²SCAN", "program": "The DFT code for the forces and phonopy 4.13 for the interpolation, with our own scripts for the force constants and sums", "known_error": "In our tests on crystals that r²SCAN makes metals without moments, the entropy at 298 K was typically 2% from the measured one and at worst 13% too low (13 crystals), the highest optical frequency at Γ, without any longitudinal shift, typically 4% and at worst 14% (14), and the zone's boundary wasn't tested."}, "notes": ["The force constants are from frozen waves at 6 distinct wavevectors, on a superlattice that is at least 11 Å across.", "The electrons are smeared by 0.15 eV, which weakens any anomaly that comes from the Fermi surface.", "The sums over the modes are given whether or not the crystal survives to each temperature, and leave out anharmonicity, thermal expansion and the electrons' part.", "The k-points can move a metal's low modes far: in our tests a denser mesh raised one by half in one metal, and made a large imaginary one real in another.", "An instability that the Fermi surface causes between the calculated wavevectors could be missed, as could a weak one to a uniform strain.", "The Debye temperature is that of a Debye spectrum with the same mean frequency, and can lie far from the usual one, which rests on the sound waves.", "The dispersion's lines are in the reciprocal axes of the conventional cell, and run from Γ up to the wave that doubles the primitive cell. A point with * is interpolated, which is least sure for the lowest branches, and can make a real mode imaginary.", "Wavevectors q are in the reciprocal axes of the conventional cell. After ≡ comes the shortest equivalent one."], "values": {"has_imaginary_modes": false, "highest_frequency_cm-1": 218, "optical_frequencies_at_gamma_cm-1": [74, 77, 81, 95, 96, 99, 107, 110, 118, 119, 123, 128, 134, 136, 140, 151, 152, 167, 171, 172, 174, 181, 186, 187, 196, 209, 211], "frequencies_at_zone_boundary_cm-1": {"q = (1/2, 1/2, 0)": [55, 67, 70, 73, 82, 86, 95, 96, 100, 104, 109, 117, 121, 121, 121, 126, 128, 143, 146, 154, 158, 168, 177, 178, 180, 185, 186, 194, 212, 214], "q = (1, 0, 0) ≡ (0, 1, 0)": [57, 64, 65, 65, 74, 89, 92, 104, 112, 112, 113, 114, 115, 117, 121, 122, 127, 140, 152, 153, 154, 159, 162, 176, 181, 189, 190, 198, 207, 218], "q = (0, 0, 1/2)": [62, 62, 69, 69, 81, 81, 94, 94, 109, 109, 110, 110, 114, 114, 125, 125, 142, 142, 154, 154, 166, 166, 168, 168, 176, 176, 199, 199, 213, 213], "q = (1/2, 1/2, 1/2)": [63, 63, 71, 71, 76, 76, 98, 98, 107, 107, 111, 111, 118, 118, 130, 130, 145, 145, 151, 151, 164, 164, 170, 170, 177, 177, 192, 192, 209, 209], "q = (1, 0, 1/2) ≡ (0, 1, 1/2)": [68, 68, 80, 80, 85, 85, 91, 91, 107, 107, 112, 112, 115, 115, 130, 130, 142, 142, 157, 157, 164, 164, 169, 169, 178, 178, 189, 189, 211, 211]}, "dispersion_cm-1": {"(ζ, 0, 0)": {"ζ = 0": [0, 0, 0, 74, 77, 81, 95, 96, 99, 107, 110, 118, 119, 123, 128, 134, 136, 140, 151, 152, 167, 171, 172, 174, 181, 186, 187, 196, 209, 211], "ζ = 1/2*": [55, 63, 74, 80, 84, 87, 92, 93, 96, 99, 111, 113, 119, 121, 123, 133, 137, 139, 143, 154, 162, 169, 170, 177, 185, 185, 186, 194, 211, 214], "ζ = 1": [57, 64, 65, 65, 74, 89, 92, 104, 112, 112, 113, 114, 115, 117, 121, 122, 127, 140, 152, 153, 154, 159, 162, 176, 181, 189, 190, 198, 207, 218]}, "(0, ζ, 0)": {"ζ = 0": [0, 0, 0, 74, 77, 81, 95, 96, 99, 107, 110, 118, 119, 123, 128, 134, 136, 140, 151, 152, 167, 171, 172, 174, 181, 186, 187, 196, 209, 211], "ζ = 1/2*": [39, 41, 64, 73, 77, 78, 94, 96, 103, 104, 107, 111, 116, 121, 127, 128, 140, 143, 151, 152, 160, 167, 168, 175, 179, 186, 189, 197, 208, 215], "ζ = 1": [57, 64, 65, 65, 74, 89, 92, 104, 112, 112, 113, 114, 115, 117, 121, 122, 127, 140, 152, 153, 154, 159, 162, 176, 181, 189, 190, 198, 207, 218]}, "(0, 0, ζ)": {"ζ = 0": [0, 0, 0, 74, 77, 81, 95, 96, 99, 107, 110, 118, 119, 123, 128, 134, 136, 140, 151, 152, 167, 171, 172, 174, 181, 186, 187, 196, 209, 211], "ζ = 1/4*": [33, 39, 53, 76, 81, 82, 88, 97, 105, 105, 107, 113, 115, 120, 133, 133, 134, 142, 155, 157, 158, 170, 171, 171, 174, 184, 192, 198, 212, 212], "ζ = 1/2": [62, 62, 69, 69, 81, 81, 94, 94, 109, 109, 110, 110, 114, 114, 125, 125, 142, 142, 154, 154, 166, 166, 168, 168, 176, 176, 199, 199, 213, 213]}}, "density_of_states": {"bin_width_cm-1": 20, "percent_of_modes": [0, 1, 3, 12, 11, 19, 11, 11, 16, 10, 7]}, "mean_frequency_cm-1": 132, "mean_frequency_by_element_cm-1": {"Sr": 118, "Pd": 119, "Ga": 140}, "debye_temperature_of_the_mean_frequency_K": 253, "widest_gap_cm-1": 8, "branch_groups": [{"branches": 28, "range_cm-1": [0, 199], "kinetic_energy_percent": {"Ga": 58, "Sr": 21, "Pd": 21}}, {"branches": 2, "range_cm-1": [207, 218], "kinetic_energy_percent": {"Ga": 87, "Pd": 11}}], "zero_point_energy_meV_per_atom": 24.5, "vibrational_free_energy_meV_per_atom": {"50 K": 24, "100 K": 19, "200 K": -4, "298 K": -39, "600 K": -188, "1000 K": -447}, "vibrational_entropy_J_per_K_mol_atoms": {"50 K": 4.5, "100 K": 14.3, "200 K": 29.0, "298 K": 38.4, "600 K": 55.5, "1000 K": 68.1}, "isochoric_heat_capacity_J_per_K_mol_atoms": {"50 K": 9.5, "100 K": 18.4, "200 K": 23.0, "298 K": 24.0, "600 K": 24.7, "1000 K": 24.9}, "isochoric_specific_heat_at_298_K_J_per_g_K": 0.298, "mean_on_site_force_constant_N_per_m": {"Sr": 77, "Pd": 104, "Ga": 90}, "rms_displacement_along_one_axis_at_298_K_Å": {"Sr": 0.09, "Pd": 0.092, "Ga": 0.094}, "rms_displacement_along_one_axis_at_0_K_Å": {"Sr": 0.042, "Pd": 0.04, "Ga": 0.045}, "rms_displacement_by_axis_at_298_K_Å": {"Sr": {"a": 0.094, "b": 0.09, "c": 0.087}, "Pd": {"a": 0.088, "b": 0.09, "c": 0.099}, "Ga": {"a": 0.093, "b": 0.096, "c": 0.095}}}, "structure": {"cell": {"a": 6.431, "b": 10.451, "c": 5.991}, "sites": [["Sr", "4c", 0, 0.2351, 0.25], ["Pd", "4c", 0, 0.9011, 0.25], ["Ga", "4c", 0, 0.6599, 0.25], ["Ga", "8e", 0.2804, 0, 0]], "relaxed_in": "r²SCAN", "starting_structure": "a calculated one from the Materials Project"}, "ground_state": {"method": "r²SCAN", "program": "dft", "energy_above_hull_meV_per_atom": 0, "magnetic_order": "none"}, "notes_on_the_results": {"notes": ["The zone's boundary is listed only where a wave doubles the cell. The softest mode there has 59% of its kinetic energy on Ga, 26% on Pd and 15% on Sr. Ga moves furthest."]}, "run_times": {"this_property": ["r²SCAN single point (10 atoms, 512 k-points): 34 s on 4 vCPUs (AMD EPYC).", "r²SCAN single point, 42 runs: from 30 s (10 atoms, 512 k-points) to 1.7 min (20 atoms, 256 k-points) on 16 vCPUs (AMD EPYC), summing to 49 min.", "phonopy, phonon spectrum and thermal properties from given force constants (10 atoms): 2 s on 4 vCPUs (AMD EPYC).", "phonopy, phonon density of states from given force constants (10 atoms): 2 s on 4 vCPUs (AMD EPYC).", "phonopy, phonon dispersion from given force constants (10 atoms): 2 s on 4 vCPUs (AMD EPYC).", "Together these used 13 vCPU-hours."]}}